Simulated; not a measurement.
{"formula": "CaZnNiF6", "space_group": "P4_2nm", "property": "lattice thermal conductivity", "of": {"temperature_K": 300}, "method": {"name": "the phonons' Boltzmann equation with three-phonon, four-phonon and isotope scattering but none by spins, and wave-like tunnelling between branches, on forces from r²SCAN+U", "program": "The DFT code, phono3py 4.13 and FourPhonon 1.3, with our own scripts for the force constants", "known_error": "In our test of r²SCAN near 300 K on 44 crystals that are bonded in three dimensions, it lay typically 13% above single crystals' measured values and 50% above polycrystals', and one in ten was off by a factor of 2. None of those was a metal or a magnet, or held hydrogen."}, "notes": ["The crystal is taken as perfectly ordered, and any mixing of its elements on one kind of site, as in a solid solution, would usually lower the conductivity, and greatly if their masses differ widely.", "The conductivity is a mean over directions, for the perfect lattice as it is at 0 K, whether or not that survives to this temperature.", "The force constants were fitted to the forces in 40 randomly displaced supercells, with Born charges found by perturbation theory with PBEsol+U, on the crystal as relaxed in that, with a U of 6.2 eV on Ni.", "The strongest bonds set the cubic forces' share, which says little of a loosely held atom.", "The carriers' medians are weighted by the heat that each mode carries, and that of the free path needn't be the product of the other two. These medians follow whichever modes still carry the heat, so more scattering can raise them.", "Branches are counted from the lowest at each wavevector.", "The phonons' mesh has 405 wavevectors, and a listed mode's share of the heat is that of all its equivalent wavevectors together. The modes nearest Γ also stand for the longer waves that the mesh misses, so their shares, and those of the lowest frequencies, depend on the mesh. The four-phonon rates are sampled at random, so the lifetime and share of a mode that is scattered mostly that way can be far off.", "Tunnelling between branches is in the conductivity, and is left out of the shares of the heat and of the medians.", "An element's sites are numbered in the order in which the structure lists them.", "The heat capacity and the diffusivity too are the vibrations' alone.", "Wavevectors q are in the reciprocal axes of the conventional cell.", "The remaining notes are on the crystal's structure and ground state.", "In our tests on five chlorides and bromides, the gap in r²SCAN with a U was up to 1.5 eV too narrow. We have tested no fluoride, whose gap may be several eV too narrow.", "r²SCAN+U can choose the wrong magnetic order, or give one to a crystal that really has none."], "caution": "The crystal's structure or ground state is in some doubt; see the notes after the results.", "values": {"conductivity_W_per_m_K": 4.1, "conductivity_by_axis_W_per_m_K": {"a": 3.7, "b": 3.7, "c": 4.7}, "isotopically_pure_conductivity_W_per_m_K": 4.1, "conductivity_in_100_nm_grains_W_per_m_K": 3.4, "conductivity_by_axis_within_one_100_nm_grain_W_per_m_K": {"a": 3.2, "b": 3.2, "c": 3.9}, "frequency_below_which_heat_is_carried_in_100_nm_grains_cm-1": {"50%": 80, "90%": 209}, "percent_of_heat_by_the_lowest_three_branches_in_100_nm_grains": 47, "lattice_thermal_diffusivity_mm2_per_s": 1.4, "isochoric_heat_capacity_MJ_per_m3_K": 2.81, "heat_carriers": {"median_free_path_nm": 9.8, "median_speed_km_per_s": 2.6, "median_lifetime_ps": 3.5, "percent_of_heat_capacity_that_carries_half_the_heat": 1.8}, "frequency_below_which_heat_is_carried_cm-1": {"50%": 71, "90%": 200}, "percent_of_heat_by_frequency_cm-1": {"0 to 25": 7, "25 to 50": 26, "50 to 75": 20, "75 to 100": 17, "100 to 125": 7, "125 to 150": 6, "150 to 175": 3, "175 to 200": 4, "200 to 225": 4, "225 to 250": 2, "over 250": 5}, "percent_of_heat_by_branch": {"1": 23, "2": 20, "3": 11, "4": 8, "5": 5, "6": 3, "7 to 54": 31}, "modes_that_carry_the_most_heat": [{"branch": 3, "at": "q = (0, 0, 1/5)", "equivalent_wavevectors": 2, "frequency_cm-1": 46, "speed_km_per_s": 6.6, "lifetime_ps": 18, "percent_of_heat": 3.4}, {"branch": 4, "at": "q = (1/9, 0, 1/5)", "equivalent_wavevectors": 8, "frequency_cm-1": 60, "speed_km_per_s": 5.6, "lifetime_ps": 6.3, "percent_of_heat": 3.3}, {"branch": 1, "at": "q = (1/9, 0, 0)", "equivalent_wavevectors": 4, "frequency_cm-1": 20, "speed_km_per_s": 2.6, "lifetime_ps": 46, "percent_of_heat": 3.3}, {"branch": 1, "at": "q = (1/9, 0, 1/5)", "equivalent_wavevectors": 8, "frequency_cm-1": 30, "speed_km_per_s": 2.8, "lifetime_ps": 22, "percent_of_heat": 3.0}, {"branch": 2, "at": "q = (1/9, 0, 1/5)", "equivalent_wavevectors": 8, "frequency_cm-1": 38, "speed_km_per_s": 3.8, "lifetime_ps": 12, "percent_of_heat": 2.9}, {"branch": 2, "at": "q = (1/9, 1/9, 1/5)", "equivalent_wavevectors": 8, "frequency_cm-1": 43, "speed_km_per_s": 3.5, "lifetime_ps": 14, "percent_of_heat": 2.7}, {"branch": 2, "at": "q = (1/9, 0, 0)", "equivalent_wavevectors": 4, "frequency_cm-1": 34, "speed_km_per_s": 4.2, "lifetime_ps": 14, "percent_of_heat": 2.6}, {"branch": 1, "at": "q = (2/9, 1/9, 1/5)", "equivalent_wavevectors": 16, "frequency_cm-1": 45, "speed_km_per_s": 3.0, "lifetime_ps": 6.6, "percent_of_heat": 1.6}], "heat_capacity_weighted_anharmonic_linewidth_percent_of_frequency": 3.5, "cubic_forces_at_classical_thermal_displacements_percent_of_harmonic": 22, "four_phonon_percent_of_heat_carrying_phonons_scattering": 15, "tunnelling_percent_of_conductivity": 18}, "structure": {"cell": {"a": 4.864, "c": 9.665}, "sites": [["Ca", "2a", 0, 0, 0], ["Zn", "2a", 0, 0, 0.3324], ["Ni", "2a", 0, 0, 0.6677], ["F", "4c", 0.1794, 0.1794, 0.5018], ["F", "4c", 0.205, 0.205, 0.8188], ["F", "4c", 0.2072, 0.2072, 0.1799]], "relaxed_in": "r²SCAN+U (U = 2.4 eV on Ni)", "starting_structure": "a calculated one from the Alexandria database"}, "ground_state": {"method": "r²SCAN+U", "program": "dft", "energy_above_hull_meV_per_atom": 45, "magnetic_order": "antiferromagnetic", "kind_of_order_is_decided_in_this_method": false}, "notes_on_the_results": {"notes": ["The forces are those of the antiferromagnetic state that was calculated, at 0 K. Its spins then have less symmetry than the crystal, so the fit averages the force constants over their domains, and misses the harmonic forces by 0.7%. Heat that the spins carry is left out, and so is their scattering of phonons. That scattering would lower the lattice's part, above all where the spins are disordered. In our test at 300 K, MnF₂, MnO and MnTe, and NiO and Fe₂O₃ with a U, came out at 0.7 to 1.4 times their measured conductivities, but Cr₂O₃ at 3.4 times.", "The conductivity would be 16% higher without four-phonon scattering, and 1% lower in the relaxation-time approximation.", "Our own correction for the longest sound waves, which phono3py's mesh samples poorly, gives 9% of the conductivity.", "The grains' walls are taken to scatter every phonon. The conductivity in grains includes 0.74 W/(m K) of tunnelling, which was calculated again with the walls' scattering added to the modes' widths. The values by axis within one grain include tunnelling.", "Tunnelling isn't calculated again for the mean values without four-phonon scattering and with one isotope of each element, but is held at 0.74 W/(m K).", "By the fitted force constants, the lowest optical mode at Γ is 43 cm⁻¹, moving the atoms mostly perpendicular to c, with 100% of its kinetic energy on F (39% on F1 and 31% on F3); and the lowest mode of the waves that double the cell, at Z, is 39 cm⁻¹, moving the atoms mostly perpendicular to c, with 38% of its kinetic energy on F (16% on F2 and 16% on F3), 22% on Zn, 21% on Ca and 19% on Ni. Under 40 cm⁻¹ the fit can be off by tens of cm⁻¹, and can hide a weak instability. A mode can be low because its atoms are heavy, so these shares needn't show which atom is held most loosely.", "A separate calculation of its harmonic spectrum, by frozen waves, found no imaginary mode at its own wavevectors.", "The remaining notes are on the crystal's structure and ground state.", "The magnetic order is undecided, since the lowest states are too close to rank with confidence.", "The gap depends on the order: in r²SCAN+U and on the same k-points, another state, with a net moment of 2.0 μB per formula unit, has a gap that is 0.20 eV narrower."]}, "run_times": {"this_property": ["Drawing of randomly displaced supercells: 3 s on 4 vCPUs (AMD EPYC).", "r²SCAN+U single point, 44 runs (spin-polarised): from 24 s (108 atoms, 4 k-points) to 2.2 min (180 atoms, 4 k-points) on 16 vCPUs, summing to 49 min.", "PBEsol+U single point (36 atoms, 24 k-points, spin-polarised): 40 s on 4 vCPUs (AMD EPYC).", "PBEsol+U single point (36 atoms, 90 k-points, spin-polarised): 50 s on 16 vCPUs (AMD EPYC).", "PBEsol+U relaxation (36 atoms, 24 k-points, spin-polarised, 4 steps): 21 s on 16 vCPUs (AMD EPYC).", "PBEsol+U single point with band energies, 3 runs (36 atoms, 90 k-points, spin-polarised): from 50 s (bands at 10 k-points) to 2.0 min (bands at 75 k-points) on 16 vCPUs (AMD EPYC), summing to 4.0 min.", "PBEsol+U DFPT permittivity and Born charges with their ground state (36 atoms, 24 k-points, further k-points of its own for the field's response, spin-polarised): 1.9 min on 16 vCPUs (AMD EPYC).", "phono3py and FourPhonon, phonon Boltzmann transport with three-phonon scattering and randomly sampled four-phonon processes, after a fit of force constants to given forces (18 atoms, 405 three-phonon q-points): 2.4 min on 16 vCPUs (AMD EPYC).", "Together these used 16 vCPU-hours."]}}